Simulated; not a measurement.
{"title": "On bare rutile GeO₂(110), SiCl₄ converts the oxide: one Ge atom leaves with Cl ligands, and the rest of the reagent stays", "sort": "conversion", "process": "A model of a step in thermal atomic layer etching. Materials and reagents are varied systematically, so this pair needn't be a known or workable etch.", "surface": "bare rutile GeO₂(110). The reacting atom is one of the top Ge atoms, chosen for its low coordination. It starts with 5 O as neighbours.", "notation": "Each energy is that of its equation's right side less the left, so it's negative where energy is released. What isn't in square brackets is a gas.", "series": [{"series": "On oxides, SiCl₄ converts the oxide: a metal atom leaves with Cl ligands, and the rest of the reagent stays", "what_changes": "the surface", "here": "bare rutile GeO₂(110)"}, {"series": "On the (110) face of a rutile dioxide, SiCl₄ converts the oxide: a metal atom leaves with Cl ligands, and the rest of the reagent stays", "what_changes": "the compound", "here": "GeO₂"}, {"series": "On bare rutile GeO₂(110), a reagent converts the oxide: one Ge atom leaves with Cl ligands, and the rest of the reagent stays", "what_changes": "the reagent", "here": "SiCl₄"}, {"series": "On bare rutile GeO₂(110), MCl₄ converts the oxide: one Ge atom leaves with Cl ligands, and the rest of the reagent stays", "what_changes": "the central atom M", "here": "Si"}], "method": {"slab": "The slab was cut from the bulk crystal, with 4 trilayers, of which the lowest 2 are held. Its back is bare and relaxed. For this record DFT relaxed all but the 96 held atoms of the slab's 192 (Ge₆₄O₁₂₈), in a periodic cell of 13.05 by 12.44 Å at 118° (1.43 nm²) that is 32.5 Å high.", "dft": "Plane-wave PAW DFT in our DFT code, with a cutoff of 570 eV (around which the plane waves fade out), the Γ point alone, Gaussian smearing of 0.02 eV and a dipole correction. Each gas is one molecule in a box, at the same cutoff. Structures were converged on r²SCAN+rVV10's own forces, to 0.03 eV/Å unless a doubt says otherwise, by our optimiser, in which a learned potential only chooses the next point. Each energy is then a single point with a search for lower electronic states, magnetic ones included. The values in HSE06-D3(BJ), rev-vdW-DF2, RPBE and ωB97M-V are such single points on r²SCAN+rVV10's structures, and not those methods' own minima or saddles. RPBE has no dispersion term, so can put a state that dispersion binds, as it does a large adsorbed molecule, far too high.", "search": "Each changed surface was searched with the potential PET-MAD-S 1.6, learned from r²SCAN without spin, with D3(BJ) added, in 432 relaxations from random starts, short hot dynamics, ligands placed anew and hops of anions. Only forms in which every ligand is whole and bonded to some metal atom or the new centre, and no other metal atom has moved by over 1.6 Å, were counted. Those counts include a deeper search, from new starts and with more moves of anions, for the surface with 1 Si in place of its Ge atom. Molecules' shapes and spins were searched with the learned potential OrbMol-v2. DFT relaxed the lowest one or few of each, and its own lowest is given. A lower form may exist."}, "known_errors": ["This sort of step hasn't been checked against measurements on surfaces.", "A search with twice the effort and another seed led DFT to a form of one of the changed surfaces over 0.1 eV lower in 11 of 46 repeated cases (by up to 1.33 eV). Those repeats were made without any deeper search. On halides, slabs with 1.5 to 2.1 times the atoms changed 12 cases' energies by 0.076 eV on average (2.1% of their mean size), and by at most 0.22. VASP, on the same structures and where it found the same total moments, changed 26 cases' energies by 0.035 eV on average (1.3% of their mean size), and by at most 0.18. A finer k-mesh changed 24 cases' energies by 0.007 eV on average (0.2% of their mean size), and by at most 0.08.", "With two or more ligands on the atom, one search alone can miss a far lower form. ", "Molecules and crystals passed our check of the changes between like cases, against measured or tabulated enthalpies, which include the vibrations that these energies lack. r²SCAN+rVV10's mean errors, with their shares of the enthalpies' mean size, were 0.17 eV (5%) for 19 sublimations of halides, 0.10 eV (9%) for 13 gaseous dimers and adducts, 0.31 eV (33%) for 9 gas reactions that each exchange two to four F for Cl (half of it from InF₃ alone) and 0.33 eV (35%) for 4 reactions that form gaseous acetylacetonates. In the first two groups its values mostly lie above the enthalpies. On r²SCAN+rVV10's structures the four shares were 4, 8, 50 and 52% in HSE06-D3(BJ); 11, 10, 39 and 46% in rev-vdW-DF2; 43, 42, 41 and 53% in RPBE; 4, 5, 35 and 24% in ωB97M-V.", "Energies are electronic ones, extrapolated to no smearing, with no zero-point, thermal or entropy terms and no spin–orbit coupling. They hold for this slab and coverage, and the slab's size wasn't varied for this case.", "These are differences between minima. No barrier was calculated, nor any decomposition of the ligands, and each gas is the one written molecule, though some would condense or form larger ones.", "A conversion counts from the free reagent and the bare surface, so it includes the binding of all that stays. The merely adsorbed reagent may lie far lower, so a negative value doesn't show that the oxide is etched."], "doubts": ["Binding on this face changes with the number of layers. On the bare slab, split water is bound about 0.1 eV (7%) more weakly than with five or six."], "values": [{"quantity": "energy of the conversion", "definition": "[the starting surface] + SiCl₄ → [the surface with 1 Si in place of its Ge atom] + GeCl₄", "eV": {"r²SCAN+rVV10": -1.09, "HSE06-D3(BJ)": -1.12, "rev-vdW-DF2": -1.29, "RPBE": -1.31, "ωB97M-V": -1.15}, "agreement": "The 4 methods with dispersion agree on the sign, and span 0.20 eV, or 18% of r²SCAN+rVV10's value. RPBE, without dispersion, has the same sign as r²SCAN+rVV10."}], "states": {"about": "All of these are r²SCAN+rVV10's, unless a key names another method. An atom's number is its place in the cell, and a bonded neighbour is any atom within about 1.3 times the sum of the covalent radii. A slab's gap and edges are those of the whole thin slab at its k-points, surface states and underside included, so they aren't the material's own. Where a molecule has no bound empty level, its LUMO is a state of its box. The dipole is the whole cell's, and is positive where its positive end is on top. Numbers differ from state to state. Positions are those of the reacting atom, its ligands and their bonded neighbours, or of the atoms around a vacancy, with the vacuum along +z.", "each": [{"state": "the starting surface", "formula": "Ge₆₄O₁₂₈", "bonded_neighbours_Å": {"Ge154": "O138 1.79, O175 1.87, O170 1.87, O178 1.87, O183 1.87"}, "bonds_that_tie_it_to_the_surface_Å": {"Ge154": [1.79, 1.87, 1.87, 1.87, 1.87]}, "bader_charges_e": {"Ge154": 2.53}, "gap_eV": {"r²SCAN+rVV10": 2.3, "HSE06-D3(BJ)": 3.5}, "band_edges_from_the_vacuum_eV": {"r²SCAN+rVV10": {"highest_filled": -8.28, "lowest_empty": -5.98}, "HSE06-D3(BJ)": {"highest_filled": -9.14, "lowest_empty": -5.64}}, "dipole_e_Å": 0.0, "positions_Å": "O138 6.08 6.84 14.67; Ge154 6.08 6.84 16.47; O170 6.79 8.54 16.76; O175 4.27 7.17 16.76; O178 7.89 6.50 16.76; O183 5.37 5.14 16.76"}, {"state": "SiCl₄", "formula": "SiCl₄", "bonded_neighbours_Å": {"Si1": "Cl3 2.02, Cl2 2.02, Cl5 2.02, Cl4 2.02"}, "bader_charges_e": {"Si1": 3.03, "Cl5": -0.76}}, {"state": "the surface with 1 Si in place of its Ge atom", "formula": "Ge₆₃SiO₁₂₈", "bonded_neighbours_Å": {"Si192": "O138 1.68, O169 1.77, O177 1.77, O182 1.77, O174 1.77"}, "bonds_that_tie_it_to_the_surface_Å": {"Si192": [1.68, 1.77, 1.77, 1.77, 1.77]}, "bader_charges_e": {"Si192": 3.31}, "gap_eV": {"r²SCAN+rVV10": 2.25, "HSE06-D3(BJ)": 3.44}, "band_edges_from_the_vacuum_eV": {"r²SCAN+rVV10": {"highest_filled": -8.25, "lowest_empty": -6.0}, "HSE06-D3(BJ)": {"highest_filled": -9.11, "lowest_empty": -5.67}}, "dipole_e_Å": -0.03, "positions_Å": "O138 6.08 6.84 14.71; O169 6.72 8.46 16.71; O174 4.37 7.19 16.71; O177 7.79 6.48 16.71; O182 5.44 5.21 16.71; Si192 6.08 6.84 16.39"}, {"state": "GeCl₄", "formula": "GeCl₄", "bonded_neighbours_Å": {"Ge1": "Cl5 2.11, Cl3 2.11, Cl4 2.11, Cl2 2.11"}, "bader_charges_e": {"Ge1": 1.98, "Cl2": -0.49, "Cl3": -0.49, "Cl4": -0.49, "Cl5": -0.49}, "homo_lumo_gap_eV": {"r²SCAN+rVV10": 5.29, "HSE06-D3(BJ)": 6.33}, "positions_Å": "Ge1 7.71 7.40 7.69; Cl2 6.31 6.51 6.38; Cl3 7.38 9.49 7.76; Cl4 7.47 6.59 9.63; Cl5 9.67 7.02 6.99"}]}, "run_times": ["r²SCAN+rVV10 relaxation in our DFT code, with the learned potential PET-MAD choosing the steps, 2 runs (192 atoms): 78 to 81 s each on 16 vCPUs (AMD EPYC).", "r²SCAN+rVV10 single point in our DFT code, with a search for lower electronic states, 2 runs (192 atoms): 128 to 182 s each on 16 vCPUs (AMD EPYC).", "search for low forms with the learned potential PET-MAD and D3(BJ), 5 runs (192 to 195 atoms): 2,480 to 8,402 s each on 16 vCPUs (AMD EPYC, Intel Xeon).", "rev-vdW-DF2 single point in our DFT code, with a search for lower electronic states, 2 runs (192 atoms): 152 to 189 s each on 16 vCPUs (AMD EPYC 9755, Intel Xeon).", "RPBE single point in our DFT code, with a search for lower electronic states, 2 runs (192 atoms): 113 to 243 s each on 16 vCPUs (AMD EPYC 9755, Intel Xeon).", "HSE06-D3(BJ) single point in our DFT code, with a search for lower electronic states, 2 runs (192 atoms): 19 to 20 s each on one H100.", "ωB97M-V single point in our DFT code, with a search for lower electronic states, 2 runs (192 atoms): 46 to 49 s each on one H100.", "search for a molecule's low forms with the learned potential OrbMol-v2, 2 runs (5 atoms): 9 to 13 s each on 8 vCPUs (AMD EPYC).", "r²SCAN+rVV10 relaxation of a molecule in our DFT code, with the learned potential OrbMol-v2 choosing the steps, 2 runs (5 atoms): 15 to 17 s each on 16 vCPUs (AMD EPYC).", "r²SCAN+rVV10 single point of a molecule in our DFT code, with a search for lower electronic states, 2 runs (5 atoms): 31 s each on 8 vCPUs (AMD EPYC).", "rev-vdW-DF2 single point of a molecule in our DFT code, with a search for lower electronic states, 2 runs (5 atoms): 20 to 21 s each on 8 vCPUs (AMD EPYC).", "RPBE single point of a molecule in our DFT code, with a search for lower electronic states, 2 runs (5 atoms): 10 to 11 s each on 8 vCPUs (AMD EPYC).", "HSE06-D3(BJ) single point of a molecule in our DFT code, with a search for lower electronic states (5 atoms): 25 s on 8 vCPUs (AMD EPYC).", "ωB97M-V single point of a molecule in our DFT code, with a search for lower electronic states (5 atoms): 87 s on 8 vCPUs (AMD EPYC).", "HSE06-D3(BJ) single point of a molecule in our DFT code, with a search for lower electronic states (5 atoms): 8 s on one H200.", "ωB97M-V single point of a molecule in our DFT code, with a search for lower electronic states (5 atoms): 21 s on one H200."]}